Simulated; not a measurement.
{"formula": "Rb3Ac2BiS6", "space_group": "C2/m", "property": "point defect", "of": {"defect": "interstitial H"}, "method": {"name": "r²SCAN+rVV10 supercell at one k-point, searched from several starting structures in PBEsol, corrected for its size, and set against HSE06's band edges", "program": "VASP 6.6.1, with our DFT code for the band edges and the permittivity, and pydefect 0.10.1 for the correction", "known_error": "Hydrogen's levels were 0.07 eV from measured ones on average in eight semiconductors, though in wide gaps it came out deep where a shallow state is also seen; formation energies were 0.5 eV off for Schottky and Frenkel pairs, nearly all in halides, and a like calculation of neutral oxygen vacancies was 0.8 eV off."}, "notes": ["Charges from +1 to −1 were calculated, in a supercell of 48 atoms whose images lie 11.8 Å apart. There, at one mean-value k-point, away from Γ, VASP relaxed twelve defect structures with PBEsol, and then, with r²SCAN+rVV10, the best at each charge that the defect held. A relaxation stops, often at its first step in the second functional, once it is predicted to gain under 4 meV more in the first or 8 meV in the second, and that gain is counted. One that runs out of steps may have up to 50 meV left. The size correction (after Kumagai and Oba) uses a static permittivity of 9 to 22 by axis.", "Only its likeliest places were calculated, so a lower one may have been missed. Only the nearest neighbours are listed, so longer bonds may be left out. In such a compound of Bi, HSE06's gap may be too wide as well as too narrow, and the levels' depths err with it. The edges' error also passes into the formation energies of charged states, and of those with a shallow or localised carrier.", "The remaining notes are on the crystal's structure and ground state.", "Without spin–orbit coupling, the gap in r²SCAN+rVV10 of a compound of Pb, Bi or Po can be far wider than the real one, as it is in PbTe and Bi₂Te₃.", "With spin–orbit coupling a gap in r²SCAN+rVV10 is usually too narrow, so it needn't be nearer the real one than the gap without."], "values": {"host_band_gap_eV": 3.76, "stable_charges": [1, -1], "transition_levels": [{"charges": "+1/-1", "above_valence_band_eV": 2.14, "below_conduction_band_eV": 1.62}], "formation_energy_with_fermi_level_at_valence_band_top_eV": {"+1": -0.37, "0": 2.19, "-1": 3.9}, "formation_energy_with_fermi_level_in_mid_gap_eV": 1.51, "growth_for_these_energies": {"favours_the_defect": "most", "chemical_potentials_from_elements_at_0_K_eV": {"H": -0.71}, "in_equilibrium_with": ["H₂ gas at 1000 K and 1 bar"]}, "capture_of_a_carrier": {"charge_before": 0, "captures": "electron", "zero_phonon_line_eV": 2.04, "relaxation_energy_eV": 1.78, "mean_phonon_energy_meV": null, "huang_rhys_factor": null, "classical_barrier_to_nonradiative_capture_eV": null, "emission_peak_if_radiative_eV": null, "emission_width_at_300_K_eV": null}}, "structure": {"cell": {"a": 7.508, "b": 13.004, "c": 8.04, "beta": 108.14}, "sites": [["Rb", "2a", 0, 0, 0], ["Rb", "4g", 0, 0.3337, 0], ["Bi", "2d", 0, 0.5, 0.5], ["Ac", "4h", 0, 0.1667, 0.5], ["S", "4i", 0.2467, 0, 0.7055], ["S", "8j", 0.2295, 0.3391, 0.7059]], "relaxed_in": "r²SCAN+rVV10", "starting_structure": "a calculated one from the Alexandria database"}, "ground_state": {"method": "r²SCAN+rVV10", "program": "our DFT code", "energy_above_hull_meV_per_atom": 3, "magnetic_order": "none"}, "notes_on_the_results": {"notes": ["Aligned by the mean electrostatic potential, HSE06's valence-band top lies 0.28 eV below r²SCAN+rVV10's, and its conduction-band bottom 0.22 eV above r²SCAN+rVV10's, whose gap is 3.26 eV with the supercell's settings. These values leave out spin–orbit coupling, which narrows the ground state's gap by 0.53 eV. Unless it is said below, a deep level stays put while those edges move, so its depth changes by that edge's shift.", "The level (+1/−1) takes more than one electron at once (negative U), and there the charge 0 lies 0.42 eV higher.", "At a charge of +1, it has 1 S at 1.36 Å. At a charge of −1, it has 1 Ac at 2.27 Å and 3 Rb at 2.69 Å.", "At a charge of 0 the defect can capture an electron from the conduction-band bottom, which frees 2.04 eV. The atoms then rearrange, by 10.4 amu^½ Å in mass-weighted distance, and give 1.78 eV to phonons, so the emission peaks at 0.27 eV. Of that relaxation, 0.22 eV is the correction for the cell's size, mostly for the ions' polarisation beyond it. The motion and its forces are only those within the cell. An atom moves by 1.5 Å or more, so that distance is too long if a like site lies nearer. By the forces that set off that motion, the phonons' mean energy is 55 meV, and so the Huang–Rhys factor is 32. That makes the band 0.73 eV wide at half its height in the cold, and 0.83 eV at 300 K. The two states' parabolas cross 0.01 eV up, which is the classical barrier to capture without light. Any error in HSE06's gap passes into these energies. This capture is at the level (0/−1), 1.71 eV above the valence-band top and 2.04 eV below the conduction-band bottom. That isn't among the levels above, since the state at a charge of 0 misses being stable by 0.42 eV where it comes nearest. In that state, with one unpaired electron and 57% of the atoms' spin on one Bi, it has 1 S at 1.43 Å. One pair of parabolas doesn't describe so long a move, so the phonons' energy, the Huang–Rhys factor and the barrier can't be trusted. By these energies so much of what the capture frees goes to phonons that it would hardly give light, so its peak and width are only for information. In our tests in GaN, this method's emission peaks were 0.15 to 0.9 eV too low.", "H₂ is taken as no richer than at 1000 K and 1 bar, and all else is at 0 K. Steam and hydrogen's other gaseous compounds are counted only as solids at 0 K, so in a crystal that hydrogen reduces easily the true formation energy is higher. With the Fermi level less than 0.37 eV above the valence-band top its energy is below zero, so it would form until it had pushed the Fermi level back."]}, "run_times": {"this_property": ["Our DFT code, r²SCAN single point, 2 runs (12 atoms): 9 s (3×3×3 k-mesh) and 23 s (5×5×5 k-mesh) on 4 vCPUs (AMD EPYC).", "Our DFT code, r²SCAN single point with band energies, 3 runs (12 atoms, 3×3×3 k-mesh): from 13 s (bands at 75 k-points) to 14 s (bands at 78 k-points) on 16 vCPUs (AMD EPYC), summing to 40 s.", "Our DFT code, r²SCAN single point with band energies (12 atoms, 63 k-points, bands at 4 k-points): 28 s on 4 vCPUs (AMD EPYC).", "Our DFT code, HSE06 single point with band energies (12 atoms, 18 k-points, bands at 6 k-points): 3.9 min on 16 vCPUs (AMD EPYC).", "Our DFT code, r²SCAN DFPT Γ-point phonons, permittivity and Born charges with their ground state (12 atoms, 3×3×3 k-mesh, 4×4×4 k-mesh for the field's response in a reduced basis, 384-point k-mesh for the sum of the electric susceptibility): 3.8 min on 16 vCPUs (AMD EPYC).", "pydefect, finite-size charge corrections, 14 runs: 2 to 3 s each on 4 vCPUs, summing to 29 s.", "Its runs, timed or not, include those on the perfect crystal, and any on an element, but not those behind its hull of competing phases."]}}